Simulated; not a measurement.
{"formula": "Ba2MnHfO6", "space_group": "Fm-3m", "property": "magnetocrystalline anisotropy and orbital moments", "method": {"name": "r²SCAN with spin–orbit coupling, in the projected form, by second variation", "program": "dft", "known_error": "On insulators with first-row d³ or high-spin d⁵ ions in our tests, it missed the measured anisotropy by up to 0.35 meV per magnetic atom. On eight of those in the DFT code, second variation missed by up to 0.13 meV, which was half of that crystal's measured value, and gave the wrong sign for one with a tiny anisotropy. r²SCAN has no unique form for spins that can tilt. On 60 random magnets with small cells, in the DFT code but with older PAW data and coarser k-meshes, the spin–orbit part in its multicollinear form, which we trust less, differed from the projected form's by a median of 21%, and had the other sign for 6. In the projected form, second variation came within 10% of self-consistent runs for 56 of the 58 of those that had both."}, "notes": ["In the calculated order, spins are opposed in half of the Mn–Mn pairs at 5.70 Å and in all at 8.06 Å. The real crystal's pattern can be another.", "Spin–orbit coupling is added to the collinear state by second variation. In r²SCAN the spin moments within atomic spheres are Mn ±2.52 μB. This calculation leaves out the U, so its moments and gap differ from the ground state's. Without spin–orbit coupling, and on a rough k-mesh, the gap is about 2.5 eV.", "The anisotropy is for 0 K, and includes the dipolar energy. We haven't tested the orbital moments against measurements.", "The remaining notes are on the crystal's structure and ground state.", "In our tests on oxides, the gap in r²SCAN with a U missed measured ones by 0.5 eV on average, and was about as often too wide as too narrow.", "r²SCAN+U can choose the wrong magnetic order, or give one to a crystal that really has none."], "caution": "Some of these results are doubtful; see the notes after them.", "values": {"anisotropy_constant_MJ_per_m3": -0.029, "anisotropy_energy_meV_per_magnetic_atom": -0.024, "easy_plane_at_right_angles_to": "[1 1 −1]", "direction_is_clear_of_the_known_error": false, "orbital_moments_μB": {"spins along [1 1 −1]": {"Mn": -0.02}, "spins along [1 −1 0]": {"Mn": -0.02}}}, "structure": {"cell": {"a": 8.058}, "sites": [["Ba", "8c", 0.25, 0.25, 0.25], ["Mn", "4a", 0, 0, 0], ["Hf", "4b", 0.5, 0.5, 0.5], ["O", "24e", 0.2409, 0, 0]], "relaxed_in": "r²SCAN+U (U = 1.7 eV on Mn)", "starting_structure": "a calculated one from the Alexandria database"}, "ground_state": {"method": "r²SCAN+U", "program": "dft", "energy_above_hull_meV_per_atom": 47, "magnetic_order": "antiferromagnetic"}, "notes_on_the_results": {"notes": ["The spins come out lying in the plane at right angles to [1 1 −1]. Along [1 1 −1] they cost 0.0237 meV per magnetic atom more, so K = −0.0290 MJ/m³. K is less than semilocal functionals usually miss by in an insulator, so which direction is easier isn't settled. The order has less symmetry than the crystal, and this is for the domain whose spins are reversed by the shortest step along [110] and kept by that along [011].", "In meV per magnetic atom, the energy along [1 −1 0] less that along [1 1 −1] is made of −0.0040 from spin–orbit coupling in second variation and −0.0197 from the dipolar fields between the atoms (without a sample's shape). Half the change in each element's spin–orbit energy is Ba −0.0023, Mn −0.0020, Hf +0.0004, O −0.0001. That splits what two elements cause together equally between them, and would add up to the first part if second order were exact.", "Orbital moments are means over a site's atoms, projected on orthogonalised (Löwdin) atomic orbitals, in second variation, and positive where parallel to the atom's spin.", "The dipolar part is summed over the spin density of the run without spin–orbit coupling. It leaves out each atom's field on itself, taking an atom to be all the points that lie nearest to it.", "In its projected form, r²SCAN sees the spin density only along the direction that is being tested, so a tilt of the spins away from that direction has no exchange field.", "The finest k-mesh has 256 points, with a smearing of 0.05 eV. The directions are compared by their free energies at that smearing. The PAW data and the cutoff, of 594 eV, are the defaults of the DFT code.", "The remaining notes are on the crystal's structure and ground state.", "In rougher runs, whose k-points may differ, another magnetic order lies only 1.9 meV per Mn above the one that is given, and has a gap in r²SCAN+U that is about 0.4 eV narrower."]}, "run_times": {"this_property": ["r²SCAN single point (20 atoms, 32 k-points, spin-polarised): 13 s on 4 vCPUs (Intel Xeon).", "NumPy and SciPy, dipolar sum over the spin density: 13 s on 4 vCPUs (Intel Xeon).", "r²SCAN single point with force-theorem magnetic anisotropy, continued from the converged state, 2 runs (20 atoms, 32 k-points, spin-polarised): 48 s and 1.7 min (256-point k-mesh for the non-self-consistent bands) on 4 vCPUs (Intel Xeon).", "Together these used 12 vCPU-minutes."]}}